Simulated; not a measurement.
{"formula": "Lu2O3", "space_group": "R-3c", "property": "refractive index and optical absorption", "method": {"name": "r²SCAN by independent particles, moved to HSE06's gap, without excitons, local fields, phonons or spin–orbit coupling", "program": "dft", "known_error": "In our tests on 54 crystals with direct gaps over 1.2 eV, it missed the refractive index measured below the gap by 3% on average, while Abbe numbers were about a quarter too high, and absorption near the edge was often only half the measured."}, "notes": ["r²SCAN puts lutetium's filled 4f level too high, so it may form the valence top here or mix into it, where a real crystal's doesn't.", "The remaining notes are on the crystal's structure and ground state.", "The gap in r²SCAN is typically 20 to 30% too narrow, by our tests."], "caution": "The crystal's structure or ground state is in some doubt; see the notes after the results.", "values": {"refractive_index_at_long_wavelengths": 1.95, "electronic_permittivity": 3.79, "refractive_index_at_589_nm": 1.97, "refractive_index_at_589_nm_by_polarisation": {"across c": 1.99, "along c": 1.94}, "birefringence_at_long_wavelengths": 0.044, "birefringence_at_589_nm": 0.047, "abbe_number": 49, "onset_of_direct_absorption_at_1_per_μm_eV": 5.96, "onset_above_band_gap_eV": 0.06, "onset_of_direct_absorption_at_10_per_μm_eV": 6.85, "direct_absorption_at_589_nm_per_μm": 0, "efficiency_of_an_ideal_solar_cell_0.5_μm_thick_by_direct_absorption_percent": 0.0}, "measured": ["Measured on Lu2O3 (Ia-3): electronic permittivity 4.", "Measured on Lu2O3 (Ia-3): refractive index 1.93 (ceramic, at 532 nm).", "Measured on Lu2O3 (C, Ia-3): refractive index 1.927 (at 589 nm).", "Measured on Lu2O3 (Ia-3): refractive index 1.9349 (single crystal, at 589.3 nm, small-prism refractometry).", "Measured on Lu2O3 (Ia-3): refractive index 1.91 (ceramic).", "Measured on Lu2O3 (Ia-3): refractive index 1.9349 (at 589 nm)."], "structure": {"cell": {"a": 5.631, "c": 14.852}, "sites": [["Lu", "12c", 0, 0, 0.1426], ["O", "18e", 0.2946, 0, 0.25]], "relaxed_in": "r²SCAN", "starting_structure": "a calculated one from the Alexandria database"}, "ground_state": {"method": "r²SCAN", "program": "dft", "energy_above_hull_meV_per_atom": 44, "magnetic_order": "none"}, "notes_on_the_results": {"notes": ["Every transition is moved up by 1.30 eV, which makes the least direct gap 5.90 eV, as in HSE06. That is also its band gap.", "The transition across r²SCAN's least direct gap, at Γ, is weak: its Kane energy 2|p|²/m is 0.84 eV, as a mean over polarisations (0.00 across c and 2.5 along c). The first transition at that point whose mean Kane energy is 1 eV or more lies 0.05 eV higher.", "The polarisations' onsets lie close together: their spread, from where one reaches 1 per μm to where all do, is 0.01 eV.", "Up to 13 eV, the mean ε₂, smoothed, has peaks of 3.9 at 7.3 eV, 5.2 at 9.3 eV and 4.7 at 10.5 eV.", "The onsets share the error of HSE06's gap. In our tests on crystals other than halides to which it gave 4 to 6 eV, HSE06 missed 14 measured band gaps by 0.4 eV on average, nearly always too narrow, and 28 edges of absorption by as much, either way.", "The remaining notes are on the crystal's structure and ground state.", "The crystal lies 44 meV per atom above another structure of this formula, a measured one (COD 1537844) in space group Ia-3."]}, "run_times": {"this_property": ["HSE06 single point with band energies (10 atoms, 50 k-points, bands at 2 k-points): 10 s on 16 vCPUs (AMD EPYC).", "r²SCAN single point with independent-particle optics, 2 runs (10 atoms, 5×5×5 k-mesh): 7 s (1 k-point for the optics, 40 empty bands) and 3.4 min (50 empty bands) on 4 vCPUs (AMD EPYC).", "Together these used 17 vCPU-minutes."]}}